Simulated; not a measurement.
{"material": "amorphous Ti₇₁Hf₁₅Zr₁₄ oxide", "family": "optical oxide films and glasses", "design": {"base": "Ti", "second": "Zr", "second_percent": 14, "third": "Hf", "third_percent": 15, "fourth": null, "fourth_percent": 0}, "nominal_atomic_percent": {"Hf": 5.0, "O": 66.67, "Ti": 23.67, "Zr": 4.67}, "method": "One cell of this glass, which learned potentials quenched from the melt and DFT then relaxed. One cell's values scatter about the glass's. Springs kept the hot anions from pairing. So fast a quench leaves more disorder than a real glass has, and the composition may really crystallise or unmix. VASP then calculated the cells in r²SCAN+rVV10 at one k-point, without spin. A cell counts as relaxed if no force is over 0.15 eV/Å. A learned potential proposes how the ions follow a strain or a field, and directions in which it slides are pinned. That can leave one cell's modulus a fifth too high. The moduli are Voigt's averages, an upper bound. Neighbours are counted within 1.32 times the cation's usual distance to its three nearest anions, and their means are over the cations. The mean bond length averages each kind of bond's median. The formation energy is from the elements' crystals and molecules, whose runs had their own cutoff and k-meshes, with no correction. The electrons' responses are plain r²SCAN's. The spectrum is of independent electrons on a finer mesh, with the empty bands raised by HSE06's shift. Tauc's line is fitted where α is 30,000 to 200,000 per cm, and no gap is given where it ends well below the cells' lowest transitions. The index is at 633 nm, from ε∞ in a finite field, with that spectrum's dispersion.", "check_against_measurements": {"summary": "Against measurements on dense films and bulk glasses of oxides and oxynitrides, this method's mean error, and its root-mean-square error in a change, were: density 1% low and 5% (45 cases); Young's modulus 18% low and 21% (29 cases); index 1% high and 3% (34 cases); dielectric constant κ 3% low and 37% (76 cases); Tauc gap 13% low and 23% (31 cases, and 1 with no value). Over amorphous materials of all sorts, they were 1% high and 2% for 50 bond lengths, and 1% high and 13% for 53 coordination numbers. No formation energy or thermal conductivity was compared.", "properties": {"density": {"bar": "met", "least_change_taken_as_resolved": "12%"}, "Young's modulus": {"bar": "missed, with an error in a change of 21% (23% among films), against a bar of 11% and 64% for predicting no change", "least_change_taken_as_resolved": "26%"}, "refractive index": {"bar": "missed, with an error in a change of 4.1% among films, against a bar of 3.5% and 19% for predicting no change", "least_change_taken_as_resolved": "7%"}, "dielectric constant κ": {"bar": "missed, with an error in a change of 37% (45% among films), against a bar of 15% and 90% for predicting no change", "least_change_taken_as_resolved": "57%"}, "Tauc gap": {"bar": "missed, with an error in a change of 23%, against a bar of 9% and 39% for predicting no change", "least_change_taken_as_resolved": "26%"}, "mean bond length": {"bar": "missed, with an error in a change of 2.7% among films, against a bar of 2% and 22% for predicting no change", "least_change_taken_as_resolved": "4%"}, "mean coordination number": {"bar": "missed, with an error in a change of 13% (15% among films), against a bar of 10% and 69% for predicting no change", "least_change_taken_as_resolved": "17%"}}}, "atoms_in_the_cell": {"Hf": 5, "O": 68, "Ti": 24, "Zr": 5}, "density_g_per_cm3": 4.994, "youngs_modulus_gpa": 129.304, "mean_coordination": 6.088, "mean_bond_length_angstrom": 2.019, "formation_energy_ev_per_atom": -3.418, "static_dielectric_constant": 26.051, "refractive_index": 2.327, "tauc_gap_ev": 4.25, "bulk_modulus_gpa": 118.945, "shear_modulus_gpa": 49.023, "electronic_dielectric_constant": 5.132, "hse06_gap_between_levels_at_gamma_ev": 4.342, "failures": [], "structure_from_the_learned_potential": {"cubic_cell_side_angstrom": 10.605, "positions_angstrom": {"Hf": [[9.52, 2.482, 4.47], [1.461, 3.1, 6.928], [4.143, 3.91, 8.837], [0.745, 8.528, 8.254], [4.548, 1.773, 6.019]], "O": [[2.277, 6.683, 10.454], [9.649, 0.613, 0.754], [6.717, 1.081, 9.0], [6.541, 4.208, 3.657], [2.659, 7.462, 2.232], [1.299, 7.331, 5.402], [8.549, 2.802, 8.137], [2.802, 1.006, 4.949], [2.476, 7.453, 7.82], [2.075, 1.007, 10.35], [4.554, 5.545, 1.094], [5.943, 3.326, 1.521], [4.911, 6.246, 3.505], [5.119, 8.276, 8.191], [7.321, 6.529, 3.175], [8.919, 8.839, 1.558], [2.249, 9.137, 9.641], [3.527, 6.287, 5.659], [1.926, 9.346, 4.114], [7.838, 1.913, 3.504], [6.244, 3.719, 9.067], [4.695, 10.403, 9.808], [0.787, 3.296, 3.748], [6.233, 8.84, 2.269], [6.104, 0.858, 1.356], [3.07, 3.692, 2.22], [2.889, 3.567, 5.47], [7.234, 5.609, 0.589], [2.486, 1.322, 2.414], [8.925, 6.544, 5.631], [4.966, 3.737, 6.88], [4.676, 2.857, 4.145], [4.432, 8.124, 0.227], [8.786, 0.641, 5.78], [3.769, 9.907, 1.799], [0.855, 5.163, 1.27], [4.263, 8.628, 4.281], [5.209, 0.58, 4.087], [6.648, 2.063, 6.47], [0.991, 9.512, 1.597], [10.573, 0.884, 3.472], [7.043, 8.598, 5.018], [4.647, 5.806, 8.975], [4.331, 2.366, 10.237], [7.038, 9.36, 10.177], [7.512, 9.771, 7.407], [0.341, 1.803, 5.935], [9.672, 4.548, 10.106], [2.408, 4.774, 7.963], [1.695, 10.199, 7.302], [2.639, 4.115, 10.383], [4.702, 0.157, 7.236], [10.125, 9.083, 6.741], [0.18, 6.414, 8.09], [7.973, 2.809, 0.109], [8.635, 3.911, 5.877], [10.005, 8.558, 9.704], [10.342, 6.857, 3.03], [9.237, 4.369, 3.467], [6.544, 5.303, 5.877], [0.526, 4.768, 6.184], [0.653, 2.525, 0.957], [3.145, 2.159, 7.725], [8.036, 5.336, 8.1], [9.739, 9.268, 4.324], [9.354, 0.509, 8.909], [0.629, 3.137, 8.757], [2.124, 5.602, 3.497]], "Ti": [[6.096, 5.207, 1.99], [0.614, 0.818, 1.788], [8.884, 9.659, 10.504], [7.939, 5.352, 4.424], [2.697, 2.465, 0.722], [10.241, 8.6, 2.706], [8.479, 9.396, 5.801], [2.716, 7.421, 4.209], [3.874, 7.345, 9.166], [5.928, 9.839, 8.39], [6.221, 2.048, 10.525], [6.172, 2.142, 3.01], [9.485, 5.492, 6.89], [2.663, 8.716, 0.873], [1.953, 6.138, 6.616], [6.015, 7.891, 3.734], [7.846, 4.593, 9.877], [8.098, 1.121, 7.619], [2.541, 2.768, 3.748], [0.364, 5.139, 2.983], [5.56, 9.594, 0.777], [3.644, 10.334, 3.665], [6.974, 3.823, 7.134], [2.814, 5.623, 1.535]], "Zr": [[3.056, 0.299, 8.747], [9.808, 2.248, 9.978], [0.959, 5.121, 9.692], [4.803, 4.793, 4.959], [0.714, 10.376, 5.422]]}}, "structure_relaxed_by_dft": {"cubic_cell_side_angstrom": 10.603, "positions_angstrom": {"Hf": [[9.526, 2.459, 4.464], [1.454, 3.103, 6.942], [4.136, 3.911, 8.83], [0.749, 8.535, 8.245], [4.54, 1.775, 6.029]], "O": [[2.276, 6.705, 10.471], [9.665, 0.612, 0.749], [6.717, 1.086, 8.992], [6.532, 4.191, 3.65], [2.665, 7.449, 2.245], [1.297, 7.335, 5.401], [8.546, 2.81, 8.14], [2.805, 1.034, 4.947], [2.472, 7.444, 7.826], [2.042, 0.994, 10.387], [4.557, 5.542, 1.099], [5.92, 3.313, 1.512], [4.89, 6.246, 3.512], [5.129, 8.281, 8.185], [7.313, 6.51, 3.176], [8.898, 8.848, 1.552], [2.254, 9.135, 9.633], [3.527, 6.302, 5.67], [1.971, 9.357, 4.133], [7.838, 1.91, 3.489], [6.233, 3.715, 9.066], [4.697, 10.399, 9.812], [0.797, 3.301, 3.759], [6.234, 8.809, 2.258], [6.095, 0.851, 1.345], [3.065, 3.687, 2.214], [2.875, 3.593, 5.48], [7.23, 5.593, 0.591], [2.498, 1.315, 2.429], [8.927, 6.525, 5.612], [4.952, 3.741, 6.882], [4.657, 2.861, 4.152], [4.427, 8.115, 0.224], [8.789, 0.662, 5.757], [3.77, 9.888, 1.783], [0.868, 5.165, 1.28], [4.276, 8.628, 4.258], [5.21, 0.586, 4.076], [6.641, 2.068, 6.475], [0.996, 9.494, 1.612], [10.579, 0.882, 3.463], [7.064, 8.597, 5.0], [4.636, 5.805, 8.985], [4.299, 2.34, 10.214], [7.038, 9.362, 10.169], [7.508, 9.796, 7.379], [0.349, 1.8, 5.934], [9.67, 4.554, 10.1], [2.4, 4.773, 7.959], [1.708, 10.204, 7.311], [2.641, 4.124, 10.385], [4.693, 0.164, 7.246], [10.13, 9.103, 6.737], [0.179, 6.425, 8.079], [7.965, 2.807, 0.104], [8.63, 3.902, 5.868], [10.011, 8.556, 9.703], [10.337, 6.852, 3.014], [9.236, 4.349, 3.461], [6.545, 5.286, 5.873], [0.52, 4.767, 6.186], [0.66, 2.54, 0.976], [3.139, 2.163, 7.717], [8.028, 5.32, 8.086], [9.764, 9.264, 4.325], [9.356, 0.514, 8.903], [0.631, 3.14, 8.768], [2.128, 5.586, 3.518]], "Ti": [[6.095, 5.198, 1.99], [0.63, 0.814, 1.776], [8.886, 9.663, 10.492], [7.94, 5.328, 4.42], [2.689, 2.48, 0.733], [10.221, 8.598, 2.692], [8.491, 9.41, 5.779], [2.733, 7.425, 4.211], [3.879, 7.354, 9.148], [5.933, 9.852, 8.376], [6.202, 2.042, 10.525], [6.166, 2.138, 3.014], [9.48, 5.488, 6.89], [2.647, 8.684, 0.862], [1.943, 6.137, 6.609], [6.018, 7.879, 3.734], [7.843, 4.583, 9.872], [8.103, 1.128, 7.608], [2.546, 2.766, 3.773], [0.361, 5.136, 2.994], [5.559, 9.571, 0.771], [3.642, 10.341, 3.632], [6.961, 3.824, 7.132], [2.82, 5.618, 1.558]], "Zr": [[3.051, 0.315, 8.778], [9.804, 2.252, 9.982], [0.959, 5.135, 9.701], [4.786, 4.797, 4.972], [0.739, 10.379, 5.436]]}}, "run_times": ["melt and quench on the learned potential PET-MAD-S 1.6 (with VASP's single points, to correct its pressure), 6 runs (99 to 102 atoms): 7,868 to 9,589 s each on 4 vCPUs (AMD EPYC).", "r²SCAN+rVV10 relaxation in VASP, 6 runs (99 to 102 atoms): 378 to 2,210 s each on 16 vCPUs (AMD EPYC, Intel Xeon).", "r²SCAN response to a field in VASP, 4 runs (99 to 102 atoms): 1,128 to 2,112 s each on 16 vCPUs (AMD EPYC, Intel Xeon).", "r²SCAN+rVV10 force constants in VASP, 4 runs (99 to 102 atoms): 619 to 922 s each on 16 vCPUs (AMD EPYC, Intel Xeon).", "r²SCAN+rVV10 elastic constants in VASP, 6 runs (99 to 102 atoms): 902 to 1,599 s each on 16 vCPUs (AMD EPYC, Intel Xeon).", "HSE06 levels in VASP, 4 runs (99 to 102 atoms): 266 to 342 s each on 16 vCPUs (AMD EPYC).", "r²SCAN optical spectrum in VASP, 4 runs (99 to 102 atoms): 601 to 1,171 s each on 16 vCPUs (AMD EPYC)."]}